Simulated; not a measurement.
{"formula": "K2TeClF5", "space_group": "P2_1/c", "property": "electric field gradients and quadrupole couplings", "method": {"name": "r²SCAN", "program": "dft", "known_error": "In our tests on 74 crystals, 83 quadrupole couplings of various elements lay typically 10% from the measured ones, and within 25% four times in five, though small ones can be far off."}, "notes": ["The gradients are for atoms at rest. Vzz is the tensor's principal value of largest size. A coupling is the size of eQVzz/h, for the isotope's tabulated quadrupole moment Q (Stone, IAEA, INDC(NDS)-0833, 2021). A site's number counts its element's sites in the structure's order.", "Spin–orbit coupling is left out, which can move the gradients at and beside Te. In our tests it moved some heavy elements' by next to nothing, and Bi's in Bi₂Se₃ by over half.", "The remaining notes are on the crystal's structure and ground state.", "The gap of a halide in r²SCAN is typically 25 to 35% too narrow, by our tests.", "With spin–orbit coupling a gap in r²SCAN is usually too narrow, so it needn't be nearer the real one than the gap without."], "caution": "The crystal's structure or ground state is in some doubt; see the notes after the results.", "structure": {"cell": {"a": 4.549, "b": 10.495, "c": 15.427, "beta": 106.06}, "sites": [["K", "4e", 0.1477, 0.0772, 0.3943], ["K", "4e", 0.1791, 0.6564, 0.4217], ["Te", "4e", 0.3287, 0.6315, 0.6809], ["Cl", "4e", 0.3339, 0.1302, 0.5983], ["F", "4e", 0.071, 0.139, 0.9015], ["F", "4e", 0.1196, 0.0057, 0.2278], ["F", "4e", 0.1292, 0.7427, 0.2407], ["F", "4e", 0.3575, 0.504, 0.5863], ["F", "4e", 0.3675, 0.7256, 0.0978]], "relaxed_in": "r²SCAN", "starting_structure": "a measured one from the Crystallography Open Database"}, "values": {"sites": {"K1": {"Vzz_1e21_V_per_m2": 0.71, "asymmetry": 0.72, "isotope": "39K", "quadrupole_coupling_size_MHz": 1.03, "highest_NQR_line_MHz": 0.559}, "K2": {"Vzz_1e21_V_per_m2": -0.59, "asymmetry": 0.53, "isotope": "39K", "quadrupole_coupling_size_MHz": 0.858, "highest_NQR_line_MHz": 0.448}, "Te": {"Vzz_1e21_V_per_m2": -38.6, "asymmetry": 0.05}, "Cl": {"Vzz_1e21_V_per_m2": 0.63, "asymmetry": 0.66, "Vzz_axis": "towards a neighbouring Te", "isotope": "35Cl", "quadrupole_coupling_size_MHz": 1.24, "highest_NQR_line_MHz": 0.665}, "F1": {"Vzz_1e21_V_per_m2": 17.4, "asymmetry": 0.01}, "F2": {"Vzz_1e21_V_per_m2": 12.7, "asymmetry": 0.1}, "F3": {"Vzz_1e21_V_per_m2": 13.1, "asymmetry": 0.14}, "F4": {"Vzz_1e21_V_per_m2": 11.5, "asymmetry": 0.17}, "F5": {"Vzz_1e21_V_per_m2": 11.5, "asymmetry": 0.18}}}, "ground_state": {"method": "r²SCAN", "program": "dft", "energy_above_hull_meV_per_atom": 0, "magnetic_order": "none"}, "notes_on_the_results": {"notes": ["By Löwdin's projections, Cl's p orbital along the axis of Vzz holds 1.92 electrons, and the two across it 1.94 each on average. These counts move charge from anions to cations, so they compare only between sites with like neighbours, and to about 0.03 electron. In our tests an imbalance of under 0.2 electron followed the gradient poorly.", "The remaining notes are on the crystal's structure and ground state.", "The ground state's band edges weren't searched for again with spin–orbit coupling, so its gap with that may be too wide."]}, "run_times": {"this_property": ["r²SCAN single point with electric field gradients (36 atoms, 60 k-points): 19 s on 16 vCPUs (AMD EPYC).", "r²SCAN single point (36 atoms, 60 k-points): 26 s on 16 vCPUs (AMD EPYC).", "Together these used 12 vCPU-minutes."]}}